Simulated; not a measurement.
{"formula": "TiV8", "space_group": "I4/mmm", "property": "plasma frequency and Fermi velocity", "method": {"name": "r²SCAN", "program": "The DFT code and BoltzTraP2 26.3.1", "known_error": "In our tests on 28 metals, its plasma frequencies missed the measured ones by 13% in the median and were mostly too high, most of all in the magnets Fe and FeSn, at 1.7 and 2.6 times the measured."}, "notes": ["BoltzTraP2 interpolated the bands from 5245 irreducible k-points. The sums over the Fermi surface are at 300 K, without spin–orbit coupling, averaged over magnetic domains. The plasma frequency is Drude's, unscreened. All electrons are taken to have one mean free path λ, which isn't calculated. Correlations that make electrons heavier are left out.", "These are the figures of the magnetic order that is given, and can change much with that order."], "caution": "The crystal's structure or ground state is in some doubt; see the notes after the results.", "structure": {"cell": {"a": 7.465, "c": 4.484}, "sites": [["Ti", "2a", 0, 0, 0], ["V", "8h", 0.3317, 0.3317, 0], ["V", "8i", 0.3394, 0, 0]], "relaxed_in": "r²SCAN", "starting_structure": "a calculated one from the Alexandria database"}, "values": {"plasma_frequency_eV": 4.04, "rms_fermi_velocity_1e5_m_per_s": 2.84, "resistivity_times_mean_free_path_1e-16_ohm_m2": 9.4, "lowest_plasma_frequency_eV": 3.49, "highest_plasma_frequency_eV": 4.96, "resistivity_times_mean_free_path_along_best_axis_1e-16_ohm_m2": 6.83, "resistivity_times_mean_free_path_along_worst_axis_1e-16_ohm_m2": 11.6}, "ground_state": {"method": "r²SCAN", "program": "dft", "energy_above_hull_meV_per_atom": 107, "magnetic_order": "antiferromagnetic"}, "notes_on_the_results": {"notes": ["The plasma frequency is 3.49 eV in the ab plane and 4.96 along c, with a root mean square of 4.04. On their own k-mesh, these sums have 1.08 states per eV and atom at the Fermi level.", "The resistivity times λ is 11.6 × 10⁻¹⁶ Ω m² in the ab plane and 6.83 along c, with a harmonic mean of 9.40.", "The remaining notes are on the crystal's structure and ground state.", "DFT often gives a metal weak moments that the real one lacks, so this one's may not be real.", "In its magnetic order, a distortion strains the crystal by up to 1.5%, which is averaged out in the structure that is given."]}, "run_times": {"this_property": ["r²SCAN single point with band energies, 18 runs (9 atoms, 768 k-points, spin-polarised): from 18 s (bands at 106 k-points) to 1.9 min (bands at 656 k-points) on 16 vCPUs, summing to 17 min.", "BoltzTraP2, band interpolation and Boltzmann transport, 4 runs (9 atoms, 20 bands): from 7 s (106 irreducible k-points) to 25 s (1,879 irreducible k-points) on 4 vCPUs (Intel Xeon), summing to 48 s.", "BoltzTraP2, band interpolation and Boltzmann transport (9 atoms, 20 bands, 5,245 irreducible k-points): 2.1 min on 32 vCPUs (AMD EPYC).", "Together these used 5.7 vCPU-hours."]}}